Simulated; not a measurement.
{"formula": "TaNb3Mn4", "space_group": "P4/mmm", "property": "Bader charges", "method": {"name": "r²SCAN, with Bader's analysis of the density", "program": "our DFT code", "known_error": "In our tests on over 100 crystals, our DFT code's and VASP's mean charges of an element differed by 0.01 e in the median, and by about 0.3 e at most, in perchlorates, where our DFT code's match a calculation with all the electrons."}, "notes": ["A Bader charge is not an oxidation state: in a salt it's usually smaller, and in an alloy it also counts how the atoms share the space.", "Our own script averages the atoms' charges, and gives any maximum of the density on a bond between two like atoms of a non-metal or metalloid to those atoms.", "Electrons between the atoms, as in an electride, count as an atom's unless the density has a maximum there.", "The values leave out spin–orbit coupling."], "values": {"mean_charges_e": {"Ta": 0.72, "Nb": 0.75, "Mn": -0.74}, "mean_basin_volumes_Å3": {"Ta": 14.6, "Nb": 14.2, "Mn": 14.1}}, "structure": {"cell": {"a": 3.05, "c": 12.197}, "sites": [["Ta", "1a", 0, 0, 0], ["Nb", "1b", 0, 0, 0.5], ["Nb", "2g", 0, 0, 0.2499], ["Mn", "2h", 0.5, 0.5, 0.1246], ["Mn", "2h", 0.5, 0.5, 0.3749]], "relaxed_in": "r²SCAN", "starting_structure": "a calculated one from the Alexandria database"}, "ground_state": {"method": "r²SCAN", "program": "our DFT code", "energy_above_hull_meV_per_atom": 47, "magnetic_order": "none"}, "run_times": {"this_property": ["Our DFT code, r²SCAN single point with Bader charges (8 atoms, 768 k-points): 33 s on 4 vCPUs (AMD EPYC)."]}}